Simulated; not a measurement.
{"formula": "Ba4BiOTe", "space_group": "Cmcm", "property": "optical response and colour of a metal", "method": {"name": "r²SCAN+rVV10", "program": "dft", "known_error": "In our tests on 21 metals, its reflectance near 633 nm missed the measured one by 4 percentage points in the median, but by 19 to 28 in copper, TiN and AuAl₂, and in an earlier test by 38 in VN."}, "notes": ["The spectrum is that of independent particles, without local fields or spin–orbit coupling. The free electrons' damping isn't calculated, but taken as 0.1 eV. The transitions between bands are smeared by 0.1 eV, and their lifetimes, which would smooth peaks and dips, are left out.", "A reflectance is a flat surface's at normal incidence, and the colour is that of its mirror reflection in daylight. They and ε are means over polarisations. The film is free-standing and has that mean ε, and the sunlight is AM1.5G. The sphere is far smaller than the wavelength, and a value for a range is a mean over photon energy.", "The lowest plasmon is taken as the first energy at which ε₁ rises through zero with an ε₂ under 2, or under 5 if that zero is sharp. The strongest peak of energy loss can lie far higher."], "structure": {"cell": {"a": 7.333, "b": 19.027, "c": 7.269}, "sites": [["Ba", "4c", 0, 0.0682, 0.25], ["Ba", "4c", 0, 0.4154, 0.25], ["Ba", "8d", 0.25, 0.25, 0], ["Bi", "4c", 0, 0.8875, 0.25], ["O", "4c", 0, 0.2795, 0.25], ["Te", "4c", 0, 0.6125, 0.25]], "relaxed_in": "r²SCAN+rVV10", "starting_structure": "a calculated one from the Alexandria database"}, "values": {"unscreened_plasma_energy_of_free_electrons_eV": 2.0, "least_unscreened_plasma_energy_over_polarisations_eV": 1.31, "polarisation_of_plasmon_and_onset": "along c", "lowest_plasmon_eV": 1.21, "interband_onset_eV": null, "width_of_clear_window_above_plasmon_eV": 0.0, "reflectance_percent": {"450 nm": 26, "550 nm": 28, "633 nm": 24, "650 nm": 23}, "permittivity_at_633_nm": {"ε1": 7.8, "ε2": 2.7}, "interband_ε2": {"0.5 eV": 7.9, "0.75 eV": 8.5, "1 eV": 4.2, "1.25 eV": 1.4, "1.5 eV": 0.92, "2 eV": 2.9, "3 eV": 6.1, "5 eV": 6.0}, "colour_CIELAB": {"L*": 59, "a*": -4, "b*": 1, "C*": 4}, "sunlight_absorbed_by_an_opaque_piece_percent": 74, "daylight_through_a_10_nm_film_percent": 58, "width_of_hyperbolic_range_eV": 0.0, "absorption_of_a_small_sphere_in_water_um2_per_um3": {"400 to 700 nm": 10, "700 to 1350 nm": 7.3}, "mean_interband_ε2_from_800_to_2500_nm": 4.4}, "ground_state": {"method": "r²SCAN+rVV10", "program": "dft", "energy_above_hull_meV_per_atom": 70, "magnetic_order": "none"}, "notes_on_the_results": {"notes": ["The free electrons' plasma energy is 2.00 eV (2.2 along a, 1.3 along b and 2.4 along c). The plasmon is given for light polarised along c, where the crystal conducts best. With the transitions between bands, the lowest plasmon lies at 1.21 eV, where that polarisation's ε₁ rises through zero and ε₂, with the free electrons' part, is 1.8. By axis, the lowest plasmons are: none under 8 eV (a zero at 1.19 eV is too damped) along a, none under 8 eV (a zero at 0.41 eV is too damped) along b and 1.21 eV along c.", "Up to 8 eV, the mean ε₂ of the transitions between bands has a local peak of 8.2 at 4.1 eV. For light polarised along c, the ε₂ of the transitions between bands is already over 1 at 0.3 eV, the lowest energy that is looked at, so no onset is given. But it falls under 1 higher up. Counting only energies below 5 eV, it stays there longest from 1.30 eV, and that stretch ends at 1.84 eV. It is over 1 at the plasmon, so no clear window, in which it would stay under 1, opens there.", "At 633 nm, depending on the polarisation, it reflects 21% along a, 28% along b and 23% along c, a contrast of 6 points by the unrounded values.", "Between 0.5 and 5 eV, a small sphere of it in water absorbs with its most prominent peak at 1.12 eV, where its cross-section for each volume is 17 μm² per μm³ and ε is −1.3 + 3.2i for the polarisation that absorbs most. By 5 eV that cross-section has risen further, to 60. The sphere's plasmon needs ε₁ near −3.5 and a small ε₂.", "From 5.61 eV to 6.39 eV, ε₁ is negative for one polarisation and positive for another, and that is the widest of several such stretches. But to count as hyperbolic it has to be larger in size than ε₂ in both, and no such range is 0.05 eV wide. Within that stretch it comes nearest at 6.20 eV, where ε is −0.80 + 4.2i along a, 0.63 + 4.6i along b and −1.1 + 4.0i along c."]}, "run_times": {"this_property": ["r²SCAN+rVV10 single point with independent-particle optics (14 atoms, 120 k-points, 60-point k-mesh for the optics, 255 bands, k·p interpolation between the k-points): 56 s on 16 vCPUs (AMD EPYC)."]}}